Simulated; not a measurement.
{"formula": "MgAm2(BO3)2", "space_group": "C2/m", "property": "electric field gradients and quadrupole couplings", "method": {"name": "r²SCAN", "program": "dft", "known_error": "In our tests on 74 crystals, none a known magnet or with a U, 83 quadrupole couplings lay typically 10% from the measured ones, but small ones can be far off, and in four salts with nearly degenerate d orbitals Fe's Mössbauer splittings were mostly 1.6 to 3 times too large."}, "notes": ["The gradients are for atoms at rest. Vzz is the tensor's principal value of largest size. A coupling is the size of eQVzz/h, for the isotope's tabulated quadrupole moment Q (Stone, IAEA, INDC(NDS)-0833, 2021). A site's number counts its element's sites in the structure's order.", "Spin–orbit coupling is left out, which can move the gradients at and beside Am. In our tests it moved some heavy elements' by next to nothing, and Bi's in Bi₂Se₃ by over half.", "The gradients are those of the magnetic state, whose order, uneven filling of the orbitals or slight distortion can give a site a gradient or an asymmetry that the structure's symmetry forbids. Where it makes a site's atoms differ, the largest is given. An NQR line leaves out the hyperfine field of that order, which would split it.", "The remaining notes are on the crystal's structure and ground state.", "Nearly all the compounds of Am from which the hull is built are copies of like elements' compounds, so a missing competing phase is likelier than usual.", "A partly filled 5f shell has several states in r²SCAN, and a calculation can end in one that is up to 0.1 eV per atom above the lowest, with another gap and another ranking of the magnetic orders. In our tests against measurement, r²SCAN bound trivalent americium too weakly, by about 0.8 eV for each Am atom, and tetravalent by 0.4. So it can make americium divalent where it really isn't.", "The ground state's moments on americium are the spins alone, without the orbital moments that spin–orbit coupling brings. In trivalent americium, the usual kind, the orbital moment cancels the spin, so americium may really have no moment.", "r²SCAN puts the filled 5f levels of americium too high and the empty ones too low, so the real gap may be much wider than r²SCAN's, as it was by 1.5 to 2 eV in our tests of three dioxides.", "The ground state's two gaps alone don't show whether spin–orbit coupling has inverted the bands.", "With spin–orbit coupling a gap in r²SCAN is usually too narrow, unless the bands are inverted, so it needn't be nearer the real one than the gap without.", "r²SCAN can choose the wrong magnetic order, or give one to a crystal that really has none."], "caution": "Some of these results are doubtful; see the notes after them.", "structure": {"cell": {"a": 9.114, "b": 5.153, "c": 6.125, "beta": 118.88}, "sites": [["Mg", "2a", 0, 0, 0], ["Am", "4i", 0.208, 0, 0.6738], ["B", "4i", 0.4342, 0, 0.2287], ["O", "4i", 0.267, 0, 0.1612], ["O", "8j", 0.0214, 0.269, 0.2642]], "relaxed_in": "r²SCAN", "starting_structure": "a guess, made by putting other elements into another crystal's structure, with its cell estimated from like compounds, by learned potentials and a fit to DFT's volumes"}, "values": {"sites": {"Mg": {"Vzz_1e21_V_per_m2": 1.14, "asymmetry": 0.51, "isotope": "25Mg", "quadrupole_coupling_size_MHz": 5.49, "highest_NQR_line_MHz": 1.57}, "Am": {"Vzz_1e21_V_per_m2": null}, "B": {"Vzz_1e21_V_per_m2": 2.59, "asymmetry": 0.07, "Vzz_axis": "at 90° to its shortest bond (to O)", "isotope": "11B", "quadrupole_coupling_size_MHz": 2.54, "highest_NQR_line_MHz": 1.27}, "O1": {"Vzz_1e21_V_per_m2": -6.13, "asymmetry": 0.64, "isotope": "17O", "quadrupole_coupling_size_MHz": 3.8, "highest_NQR_line_MHz": 1.07}, "O2": {"Vzz_1e21_V_per_m2": -5.35, "asymmetry": 0.84, "isotope": "17O", "quadrupole_coupling_size_MHz": 3.31, "highest_NQR_line_MHz": 0.899}}}, "ground_state": {"method": "r²SCAN", "program": "dft", "energy_above_hull_meV_per_atom": 31, "magnetic_order": "ferromagnetic"}, "notes_on_the_results": {"notes": ["In 10²¹ V/m², Vzz comes out as +25.7 (asymmetry 0.01) at Am. That isn't given as a value, since the f shell may be partly filled, and this calculation can't be relied on for which of its orbitals are filled.", "By Löwdin's projections, B's p orbital along the axis of Vzz holds 0.55 electrons, and the two across it 0.65 each on average. These counts move charge from anions to cations, so they compare only between sites with like neighbours, and to about 0.03 electron. In our tests an imbalance of under 0.2 electron followed the gradient poorly.", "Where the asymmetry is near 1, Vzz's sign and axis say little."]}, "run_times": {"this_property": ["r²SCAN single point with electric field gradients (11 atoms, 294 k-points, spin-polarised): 24 s on 16 vCPUs (Intel Xeon).", "r²SCAN single point (11 atoms, 294 k-points, spin-polarised): 24 s on 16 vCPUs (Intel Xeon).", "Together these used 13 vCPU-minutes."]}}